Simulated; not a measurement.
{"formula": "TbBi2O4Br", "space_group": "P4/mmm", "property": "band gap under pressure", "method": {"name": "r²SCAN, from cells of slightly less and more volume with the shape and atoms relaxed, at 0 K", "program": "our DFT code", "known_error": "In our tests of r²SCAN on nine mostly stiff crystals without moments, the gap's dE/d ln V was on average 1.0 eV from the measured one and its dE/dP 7 meV per GPa, though a soft crystal's error per GPa can be many times that; none of those tests used our PAW files with 4f in the core."}, "notes": ["With 4f held in the core, the band edges are those of the other electrons, and the real crystal may have a 4f level between them.", "The slopes leave out spin–orbit coupling, which can change them.", "The remaining notes are on the crystal's structure and ground state.", "Tb is calculated as trivalent, with its 4f electrons held in the core, so their moment and levels are left out. Its PAW file is pslibrary's, regenerated with an added f projector that was set by agreement with VASP.", "Tb's filled 4f level can really lie above the anions' bands, and narrow the gap greatly.", "The gap in r²SCAN is typically 20 to 30% too narrow, by our tests.", "With spin–orbit coupling a gap in r²SCAN is usually too narrow, so it needn't be nearer the real one than the gap without.", "The ground state's values with spin–orbit coupling are our DFT code's without it, plus the changes that VASP finds in r²SCAN, since our DFT code can't add it with our PAW files that hold 4f electrons in the core."], "caution": "The crystal's structure or ground state is in some doubt; see the notes after the results.", "values": {"gap_slope_with_pressure_meV_per_GPa": -37.9, "gap_slope_with_log_volume_eV": 2.52, "least_direct_gap_slope_with_log_volume_eV": 1.81, "hydrostatic_bulk_modulus_GPa": 66.5}, "structure": {"cell": {"a": 3.886, "c": 9.265}, "sites": [["Tb", "1a", 0, 0, 0], ["Bi", "2h", 0.5, 0.5, 0.2683], ["O", "4i", 0, 0.5, 0.1497], ["Br", "1b", 0, 0, 0.5]], "relaxed_in": "r²SCAN", "starting_structure": "a measured one from the Crystallography Open Database"}, "ground_state": {"method": "r²SCAN", "program": "our DFT code", "energy_above_hull_meV_per_atom": 0, "band_gap_eV": 1.79, "band_gap_with_spin_orbit_eV": 1.61, "magnetic_order_without_4f_moments": "none"}, "notes_on_the_results": {"notes": ["With 2% less and more volume (steps of 0.02 in ln V), and the shape and atoms relaxed, the pressure changes by +1.40 and −1.26 GPa, which is a bulk modulus of 66.5 GPa. Each 1% of volume changes a by 0.17% and c by 0.66%.", "The r²SCAN gap changes by −52 meV when squeezed and by +49 meV when stretched, so dE/d ln V is 2.52 eV and dE/dP is −37.9 meV per GPa.", "The least direct gap changes by −38 meV when squeezed and by +34 meV when stretched, so its dE/d ln V is 1.81 eV and its dE/dP is −27.2 meV per GPa.", "The remaining notes are on the crystal's structure and ground state.", "The ground state's band edges weren't searched for again with spin–orbit coupling, so its gap with that may be too wide."]}, "run_times": {"this_property": ["Our DFT code, r²SCAN relaxation in a fixed cell, 5 runs (8 atoms, 256 k-points): from 11 s (1 step) to 25 s (4 steps) on 4 vCPUs (AMD EPYC), summing to 87 s.", "Our DFT code, r²SCAN single point with band energies, 3 runs (8 atoms, bands at 24 k-points): from 8 s (72 k-points) to 9 s (64 k-points) on 4 vCPUs (AMD EPYC), summing to 26 s.", "Together these used 7.5 vCPU-minutes."]}}